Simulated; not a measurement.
{"formula": "Co", "space_group": "P6_3/mmc", "property": "relaxed structure and ground state", "method": {"name": "r²SCAN+D3", "program": "dft", "in_general": "The crystal is relaxed with density functional theory in a plane-wave PAW code, using r²SCAN+D3, with spin. That is r²SCAN, a meta-GGA functional, with the D3(BJ) correction for dispersion forces. DFT starts from a learned potential's guess (PET-MAD or PET-OMat) where that lies near the starting structure, and from the starting structure too where the guess goes far. A few collinear magnetic orders are tried wherever a moment survives, and the relaxation keeps the starting symmetry unless such an order lowers it. All this is at 0 K, for perfectly ordered crystals, without zero-point energy, spin–orbit coupling or a Hubbard U. D3 adds an attraction between pairs of atoms, whose strength goes by their elements and their numbers of neighbours. It is used with Becke–Johnson damping and without its three-body term. D4 has one, but its pair terms differ too, since they depend on charges and have other fitted numbers. In the binding between layers, chains or molecules, that difference outweighed the triples in about half of 38 crystals that we compared. For some elements the pairs' strength can change abruptly with the number of neighbours, which put steps of up to 75 meV per atom in the energies of their measured crystals as we scaled the cells. Such steps turned up with Cr, Mn, Fe, Co, Ni, Ge, Mo, Tc, Ru, Pd, In, Sn, W, Re, Tl and Pb, though seldom with some of them.", "caveats": ["In our tests, without D3, r²SCAN made most magnetic metals' net moments too large, a few by over half. A weak moment can be several times too large, and even a large one may not be real."]}, "notes": ["In our tests, without D3, r²SCAN made most magnetic metals' net moments too large, a few by over half. A weak moment can be several times too large, and even a large one may not be real.", "The dispersion term of r²SCAN+D3 can change abruptly with an atom's number of neighbours. As we scaled measured crystals' cells, this put steps of up to 15 meV per atom in the energies of some with Co. We didn't check this crystal or its elements' references for such a step. One could make its cell and energy wrong."], "structure": {"cell": {"a": 2.461, "c": 3.998}, "sites": [["Co", "2c", "1/3", "2/3", 0.25]], "relaxed_in": "r²SCAN+D3", "starting_structure": "a measured one from the Crystallography Open Database", "before_relaxation": {"space_group": "P6_3/mmc", "cell": {"a": 2.507, "c": 4.07}, "sites": [["Co", "2c", "1/3", "2/3", 0.25]]}}, "values": {"volume_Å3_per_atom": 10.49, "density_g_per_cm3": 9.33, "formation_energy_eV_per_atom": 0.024, "band_gap_eV": 0.0, "magnetic_order": "ferromagnetic", "net_spin_moment_μB_per_formula_unit": 1.74, "largest_atomic_spin_moment_μB": 1.88}, "measured": ["Measured at an unlisted temperature: a = 2.507 Å and c = 4.070 Å (Taylor and Floyd, Acta Crystallographica, 1950; COD 9010967). The relaxed volume is 5.3% smaller."], "notes_on_the_results": {"notes": ["Relaxed Co: space group P6_3/mmc, 2 atoms in the primitive cell, 10.49 Å³ per atom, 9.33 g/cm³", "Neighbours: Co has 12 Co (6 at 2.45 and 6 at 2.46 Å) [anticuboctahedron].", "Formation energy: 0.024 eV per atom, from ferromagnetic fcc Co (space group Fm-3m; r²SCAN+D3 puts this form 24 meV per atom lower than hcp Co).", "Magnetism: ferromagnetic, with a net moment of 1.74 μB per formula unit (μ₀M = 1.934 T). The moments within atomic spheres, whose radii are about 0.4 of each atom's shortest bond and so grow with it, are Co 1.88 μB.", "This is the lowest state found from nine collinear starts. On the structure relaxed from parallel spins, rougher runs with fewer k-points give the states these energies in meV per Co, by the share of Co–Co pairs that are opposed: parallel, 0; 1/4 at 2.46 Å, half at 3.48 Å and 1/3 at 4.26 Å, +177; half at 2.46 Å, 2/3 at 3.48 Å and 5/9 at 4.26 Å, +276; half at 2.46 Å, all at 3.48 Å and 2/3 at 4.26 Å, +316. With each relaxed and with the full k-points, the best other state lies 144 meV per Co higher. The list leaves out further states, from +324 up.", "Band gap (r²SCAN+D3): none, so it is a metal. The density of states at the Fermi level, averaged over about 0.1 eV, is 0.77 per eV per atom. Its spin polarisation is 68%, in favour of the minority spin."]}, "run_times": {"this_calculation": ["r²SCAN+D3 single point, 11 runs: from 4 s (2 atoms, 3,179 k-points, light settings) to 18 s (4 atoms, 1,650 k-points, spin-polarised, light settings) on 4 vCPUs (Intel Xeon), summing to 2.0 min.", "r²SCAN+D3 single point, 3 runs (spin-polarised, light settings): from 8 s to 16 s (both of those: 8 atoms, 1,100 k-points) on 16 vCPUs (Intel Xeon), summing to 33 s.", "r²SCAN+D3 relaxation, 2 runs (spin-polarised, 6 steps): 7 s (2 atoms, 5,200 k-points) and 18 s (4 atoms, 1,125 k-points) on 4 vCPUs.", "r²SCAN+D3 relaxation, 2 runs (spin-polarised): 13 s (2 atoms, 12,393 k-points, 12 steps) and 17 s (4 atoms, 5,832 k-points, 7 steps) on 16 vCPUs.", "r²SCAN+D3 single point with band energies (2 atoms, 12,393 k-points, bands at 695 k-points, spin-polarised): 21 s on 4 vCPUs (Intel Xeon).", "s-dftd3, D3 dispersion energies at several volumes (2 atoms): 1 s on 4 vCPUs (Intel Xeon).", "Together these used 28 vCPU-minutes."]}}